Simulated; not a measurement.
{"film": "amorphous In–Ga–Zn oxide (In:Ga:Zn = 5:1:3)", "defect": "one H in an oxygen vacancy", "method": "Plane-wave PAW DFT in VASP 6.6.1, with the potentials In_d, Ga_d_GW, Zn, O and H, at 450 eV, in a periodic amorphous cell of about 72 metal atoms, made self-consistent at the one k-point (¼, ¼, ¼). Each run begins with a rough one in PBEsol, which in a charged cell gives a BRMIX warning, as it starts from neutral atoms. Every run is a single point at a structure that r²SCAN relaxed in our DFT code, in a cell that a learned potential had quenched. A defect's structure is a minimum from a search about one site. It needn't be the lowest there, nor its charge the stable one. The cell has one defect for about 100 O, and a uniform background cancels any charge. Its O are matched to the perfect film's by the least movement, which also names any vacant site, and a distance from the defect is from the nearest of that site and its H. r²SCAN and LAK are meta-GGAs, and HSE06 is a screened hybrid. A shift is a core electron's binding energy, as XPS sees it, less its element's mean in the perfect cell. An initial-state shift has no hole, and is that of the depth of r²SCAN's 1s level, for the metals too. A shift with the hole comes from the cost in total energy of taking an electron from one atom's O 1s, In 3d, Ga 2p or Zn 2p shell and out of the cell, while the valence electrons relax, without spin, and the atoms and the other core electrons are held. That cost less the 1s level's depth is set against its mean over eight O, or two atoms of that metal, drawn at random from the perfect cell, and the difference is added to the initial-state shift. A defect's cell is aligned with the perfect one on the levels of the half of the atoms that lie furthest from the defect. The atoms described are any hydroxyl's O, the nearest metal to any H on metal and, where electrons are trapped, the nearby metal or pair of metals whose spheres gain most s electrons in r²SCAN. Beside an H, those must also match the metals that hold the electrons in our DFT code. If that leaves no O or no metal, the most changed one is added, which is that within 4 Å whose 1s level the defect moves most, up or down. In, Ga and Zn count as bonded to O within 2.65, 2.35 and 2.5 Å, and to H within 2.45, 2.2 and 2.25, and H to O within 1.3.", "film's_making": "The film is modelled by 6 cubic, periodic and stoichiometric cells of 168 atoms, with no surface and no hydrogen of their own. A learned potential cooled each from a melt, at 10 K/ps from 1,900 to 700 K, at no pressure. 2 more of this film's cells were dropped for beginning to crystallise. r²SCAN relaxed the cells to zero pressure, though a cube keeps a shear stress of about 1 GPa, and aged them: it put a vacancy (neutral, and +2) or a proton at each O, or a hydride beside each metal atom, relaxed, undid that and relaxed again, and kept any form that was over 0.04 eV lower with no O–O or metal–metal bond. A wider search can still find lower ones. A sputtered or ALD film isn't made so, and its structure may differ.", "known_errors": "An initial-state shift can have the wrong sign beside a defect: in our first 450 or so defects, r²SCAN's hole added 0.4 to 1.0 eV at a hydroxyl, and took 0.3 to 1.0 eV from a metal with trapped electrons, 0.2 ± 0.1 from a hydride's metal and 0.1 ± 0.2 from an O beside a vacancy. Beside a charged defect that was alone, with no free carriers, the shifts would be roughly 0.2 eV higher for each positive charge and lower for each negative one, which can be 100% of them, and that isn't added. The few drawn atoms leave the zero of the shifts with a hole unsure by about 0.04 eV, or 8% of a shift of 0.5 eV. In five defects' cells, a cutoff of 600 eV or four k-points moved r²SCAN's shifts by at most 0.01 eV, or 2% of their mean size. Between gases, such shifts were within about 5% of those of PySCF with all electrons, though each metal had only two or three gases. No larger cell was tried, and no second code has repeated a film.", "lab_check": "Against hydroxyls' measured O 1s shifts in eight crystalline hydroxides and oxyhydroxides, r²SCAN's were 14% (0.16 eV) off on average, mostly too small, which passes our bar of 25%. LAK's and HSE06's were 12% off. In amorphous InGaZnO₄, ZnGa₂O₄ and ZnAl₂O₄, seven separations of O 1s from a metal's line, less the same in that metal's own oxide, were 92% (0.23 eV) off in r²SCAN, which misses that bar, though the sources themselves scatter by 0.1 to 0.3 eV. The shifts of metal–metal bonds in GaSe and InSe had the right sign and were 33% too small, but are too few for a test. No shift at a vacancy or a hydride was checked.", "series": "XPS shifts: single H atoms in oxygen vacancies in amorphous In–Ga–Zn oxide (In:Ga:Zn = 5:1:3)", "cell": {"name": "cell 3, site 114, from a later search", "atoms_with_no_defect": "In40 Ga8 Zn24 O96", "side_Å": 12.96, "film's_density_g/cm³": 6.31}, "charge": "−1", "hydrogen_is": "H on metal", "metals_about_the_vacant_site_in_the_perfect_film": "In3Zn", "atoms_within_4_Å_of_the_defect_or_described_below,_by_their_numbers_in_this_cell,_xyz_in_Å": "the vacant site: 1.08 0.08 -1.41; H 167: 0.00 0.00 0.00; In 18: 2.59 -0.46 -1.17; Zn 57: -0.18 -1.50 -0.68; In 30: 1.06 2.04 -1.67; In 3: -1.12 1.55 0.80; O 79: -0.35 -2.08 1.45; O 120: -2.55 0.04 0.18; O 123: -1.00 -1.06 -2.48; In 16: 0.23 -0.33 -3.93; O 81: 1.52 -2.51 -0.79; O 126: 0.89 2.30 1.12; O 109: -1.13 2.14 -1.26; O 93: 2.07 -1.24 -3.63; Zn 66: 0.27 -0.83 2.75; O 97: 0.93 1.62 -3.94; O 74: -0.82 0.84 2.76; In 27: -2.43 0.44 -2.05; O 108: -1.85 -2.67 -0.83; O 73: 4.16 0.69 -2.62; In 33: -2.56 -2.04 1.06; O 82: 3.74 -1.05 0.51; O 155: 2.79 3.20 -1.18; O 87: 1.87 0.33 3.05; Ga 40: 0.91 1.93 2.98; In 19: 1.25 -3.39 1.26; Zn 48: 3.76 -0.33 -4.20; O 164: -1.79 1.24 -3.91", "about_this_form": ["A wider search in r²SCAN has since found a lower form at this site and charge.", "In r²SCAN this form's highest filled level lies over the conduction edge or within 0.3 eV of it, so in a larger cell the band may take its electrons.", "Its H is bonded as at charge +1, and metals nearby trap the two further electrons. Except in Ga-rich films with no In, such forms nearly always lie over their site's form at +1 in HSE06, even with the Fermi level at the conduction edge."], "atoms": [{"line": "O 1s of atom 79", "is": "the most changed O within 4 Å", "neighbours_(and_how_many_O_each_metal_has)": "Zn at 1.91 Å (4 O), In at 2.08 Å (5 O), Zn at 2.21 Å (4 O), In at 2.25 Å (6 O)", "from_the_defect_Å": 2.56, "in_the_perfect_film": "Zn at 1.92 Å (4 O), Zn at 2.11 Å (5 O), In at 2.13 Å (5 O), In at 2.31 Å (6 O)", "moved_from_there_Å": 0.38, "initial-state_shift_in_r²SCAN_eV": -0.14, "of_which_the_change_from_the_perfect_film_eV": -0.39, "shift_with_the_hole_eV": {"r²SCAN": -0.25, "LAK": -0.28, "HSE06": -0.27}}, {"line": "Zn 2p of atom 57", "is": "the nearest metal to an H on metal", "neighbours": "O at 1.99, 2.03, 2.04 and 2.21 Å; H at 1.66 Å; nearest metal In at 2.99 Å", "from_the_defect_Å": 1.66, "in_the_perfect_film": "O at 2.01, 2.06, 2.06, 2.06 and 2.11 Å; nearest metal In at 3.06 Å", "moved_from_there_Å": 0.23, "initial-state_shift_in_r²SCAN_eV": 0.02, "of_which_the_change_from_the_perfect_film_eV": 0.13, "shift_with_the_hole_eV": {"r²SCAN": -0.27, "LAK": -0.29, "HSE06": -0.31}}, {"line": "In 3d of atom 18", "is": "a metal with a share of the trapped electrons", "neighbours": "O at 2.11, 2.34, 2.43 and 2.64 Å; nearest metal In at 2.97 Å", "from_the_defect_Å": 1.62, "in_the_perfect_film": "O at 2.12, 2.15, 2.22, 2.27, 2.31 and 2.44 Å; nearest metal Zn at 3.11 Å", "moved_from_there_Å": 0.59, "s_electrons_gained_in_r²SCAN": 0.2, "initial-state_shift_in_r²SCAN_eV": 0.71, "of_which_the_change_from_the_perfect_film_eV": 0.37, "shift_with_the_hole_eV": {"r²SCAN": -0.03, "LAK": 0.03, "HSE06": -0.02}}, {"line": "In 3d of atom 30", "is": "a metal with a share of the trapped electrons", "neighbours": "O at 2.14, 2.23, 2.23 and 2.32 Å; nearest metal In at 2.97 Å", "from_the_defect_Å": 1.98, "in_the_perfect_film": "O at 2.06, 2.09, 2.15, 2.19 and 2.31 Å; nearest metal In at 3.18 Å", "moved_from_there_Å": 0.21, "s_electrons_gained_in_r²SCAN": 0.09, "initial-state_shift_in_r²SCAN_eV": 0.6, "of_which_the_change_from_the_perfect_film_eV": 0.44, "shift_with_the_hole_eV": {"r²SCAN": -0.08, "LAK": -0.05, "HSE06": -0.1}}], "other_atoms_within_4_Å": {"columns": "the atom (and its neighbours), its distance from the defect in Å, its initial-state shift in r²SCAN, and the change in that from the perfect film, in eV", "rows": ["In 3 (5 O and 1 H, was 5 O) 2.07 -0.46 -0.27", "O 120 (In4) 2.56 0.35 -0.17", "O 123 (In2GaZn) 2.60 -0.04 -0.02", "In 16 (5 O) 2.69 0.21 -0.02", "O 81 (In3Zn) 2.70 0.05 -0.02", "O 126 (In2Ga) 2.71 -0.36 -0.19", "O 109 (In4) 2.73 0.17 -0.07", "O 93 (In3Zn) 2.77 -0.02 -0.07", "Zn 66 (4 O) 2.88 -0.17 -0.03", "O 97 (In4) 2.97 0.21 0.08", "O 74 (InGaZn2) 3.00 -0.18 -0.09", "In 27 (6 O) 3.21 0.00 0.04", "O 108 (In2GaZn) 3.35 -0.03 0.02", "O 73 (In3Zn) 3.37 0.09 -0.08", "In 33 (6 O) 3.44 0.01 -0.07", "O 82 (In3) 3.47 -0.22 0.04", "O 155 (In3) 3.57 -0.11 -0.07", "O 87 (In2GaZn) 3.59 -0.07 -0.04", "Ga 40 (5 O) 3.67 0.17 -0.04", "In 19 (5 O) 3.83 0.00 -0.09", "Zn 48 (4 O) 3.89 0.09 -0.12", "O 164 (In4, was In3) 3.98 0.12 0.13"]}, "initial-state_shifts_in_r²SCAN_of_the_cell's_95_O": {"mean_change_from_the_perfect_film_of_the_15_within_4_Å_eV": -0.06, "greatest_eV": {"here": 0.86, "at_the_same_sites_in_the_perfect_film": 0.79}, "number_over_+0.8_eV": {"here": 1, "at_the_same_sites_in_the_perfect_film": 0}}, "rough_addition_to_the_shifts_beside_the_defect_if_it_were_alone,_with_no_background_or_free_carriers,_as_a_point_charge_in_the_film's_calculated_static_permittivity_eV": -0.18, "mean_seconds_for_one_hole_on_16_vCPUs,_with_the_last_two_starting_from_r²SCAN's_orbitals": {"the start in PBEsol": 235, "r²SCAN": 423, "LAK": 536, "HSE06": 2556}, "run_times": ["r²SCAN ground state, with core levels and field gradients, in VASP, 2 runs (168 atoms): 393 to 543 s each on 16 vCPUs (AMD EPYC, Intel Xeon).", "single points with a core hole in r²SCAN, then LAK, then HSE06, in VASP, 4 runs (168 atoms): 2,923 to 4,995 s each on 16 vCPUs (AMD EPYC, Intel Xeon).", "LAK ground state, with core levels and field gradients, in VASP (168 atoms): 1,043 s on 16 vCPUs (AMD EPYC).", "HSE06 ground state, with core levels and field gradients, in VASP (168 atoms): 1,937 s on 16 vCPUs (Intel Xeon)."]}